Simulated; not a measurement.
{"formula": "AgRhS2", "space_group": "P2_1/m", "property": "Seebeck coefficient against doping and temperature", "of": {"carriers": "electrons"}, "method": {"name": "Boltzmann equation at a constant relaxation time, on HSE06's bands with spin–orbit coupling, as our own script fitted them to its levels and r²SCAN's", "program": "The DFT code and BoltzTraP2 26.3.1", "known_error": "In our tests on 16 doped crystals with gaps under 1 eV in r²SCAN, it missed 66 measured coefficients by 20 μV/K in the median, and nine in ten by under 70."}, "notes": ["BoltzTraP2 interpolated the bands from 605 k-points that symmetry leaves distinct, and misses further points near the edges by about 4 meV.", "Each mass is that of one parabolic band with as many electrons and the same conductivity or Seebeck coefficient.", "The values without an axis are for grains of all orientations side by side. In so low a symmetry the axes are the conductivity's principal ones, which are found anew at each doping and temperature.", "While one sign of carrier conducts, the coefficient depends on how the relaxation time changes with energy, and not on its length. The second set of values has scattering in proportion to the density of states, which in doped crystals missed measurements by more, nearly always falling short, and sometimes had the wrong sign.", "The highest power factor is sought among the dopings of 10¹⁷ to 10²¹ per cm³ that give the coefficient the carriers' own sign, and leave the Fermi level within 0.5 eV of the gap.", "Doping only moves the Fermi level in the static crystal's bands, which is crude at 10²¹ per cm³. Phonon drag and polarons are left out, and whether the crystal can be so doped or so heated isn't calculated.", "The remaining notes are on the crystal's structure and ground state.", "r²SCAN puts Cu's and Ag's filled d levels too high, so such a compound's gap is typically 0.6 to 1.1 eV too narrow, and can close."], "caution": "Some of these results are doubtful; see the notes after them.", "values": {"net_doping_per_cm3": [1e+18, 1e+19, 1e+20, 1e+21], "seebeck_coefficient_microvolt_per_K": {"300 K": [-510, -314, -132, -38], "600 K": [-600, -402, -212, -74], "900 K": [-657, -460, -266, -108]}, "seebeck_coefficient_with_scattering_by_density_of_states_microvolt_per_K": {"300 K": [-462, -268, -93, -24], "600 K": [-545, -348, -159, -36], "900 K": [-597, -399, -206, -53]}, "seebeck_coefficient_by_axis_microvolt_per_K": {"best conducting": {"300 K": [-509, -312, -132, -39], "600 K": [-600, -402, -213, -72], "900 K": [-657, -459, -266, -103]}, "second": {"300 K": [-509, -312, -131, -42], "600 K": [-602, -404, -215, -79], "900 K": [-662, -464, -272, -112]}, "third": {"300 K": [-514, -317, -133, -33], "600 K": [-598, -400, -209, -70], "900 K": [-653, -455, -262, -108]}}, "conductivity_over_relaxation_time_1e18_per_ohm_m_s": {"300 K": [0.084, 0.84, 8.2, 64], "600 K": [0.078, 0.78, 7.6, 62], "900 K": [0.072, 0.71, 7.0, 59]}, "conductivity_over_relaxation_time_by_axis_1e18_per_ohm_m_s": {"best conducting": {"300 K": [0.092, 0.92, 9.0, 72], "600 K": [0.086, 0.85, 8.3, 69], "900 K": [0.079, 0.79, 7.7, 65]}, "second": {"300 K": [0.083, 0.83, 8.0, 67], "600 K": [0.077, 0.77, 7.5, 65], "900 K": [0.072, 0.71, 7.0, 63]}, "third": {"300 K": [0.076, 0.76, 7.6, 54], "600 K": [0.071, 0.71, 6.9, 53], "900 K": [0.065, 0.64, 6.3, 51]}}, "undoped_seebeck_coefficient_microvolt_per_K": {"900 K": -648}, "undoped_seebeck_coefficient_with_scattering_by_density_of_states_microvolt_per_K": {"900 K": -894}, "undoped_seebeck_coefficient_by_axis_microvolt_per_K": {"best conducting": {"900 K": -610}, "second": {"900 K": -658}, "third": {"900 K": -683}}, "undoped_conductivity_over_relaxation_time_1e18_per_ohm_m_s": {"900 K": 0.0013}, "undoped_conductivity_over_relaxation_time_by_axis_1e18_per_ohm_m_s": {"best conducting": {"900 K": 0.0014}, "second": {"900 K": 0.0013}, "third": {"900 K": 0.0011}}, "undoped_carriers_of_each_sign_per_cm3": {"900 K": 1.5e+16}, "fermi_level_above_the_conduction_band_bottom_eV": {"300 K": [-0.09, -0.03, 0.06, 0.28], "600 K": [-0.23, -0.11, 0.02, 0.27], "900 K": [-0.4, -0.22, -0.03, 0.25]}, "conductivity_mass_in_electron_masses": {"300 K": [0.34, 0.34, 0.34, 0.44], "600 K": [0.36, 0.36, 0.37, 0.45], "900 K": [0.39, 0.39, 0.4, 0.47]}, "seebeck_mass_in_electron_masses": {"300 K": [1.1, 1.1, 1.1, 1.3], "600 K": [1.1, 1.1, 1.2, 1.3], "900 K": [1.2, 1.2, 1.2, 1.3]}, "highest_power_factor_over_relaxation_time_1e10_W_per_m_K2_s": {"300 K": 14, "600 K": 40, "900 K": 71}, "doping_at_that_power_factor_per_cm3": {"300 K": 8e+19, "600 K": 3e+20, "900 K": 6e+20}, "seebeck_coefficient_at_that_power_factor_microvolt_per_K": {"300 K": -148, "600 K": -128, "900 K": -136}, "gap_of_these_bands_eV": 1.62}, "structure": {"cell": {"a": 6.127, "b": 3.534, "c": 7.43, "beta": 105.97}, "sites": [["Ag", "2e", 0.2211, 0.25, 0.001], ["Rh", "2e", 0.7501, 0.25, 0.4971], ["S", "2e", 0.1362, 0.25, 0.6691], ["S", "2e", 0.3576, 0.25, 0.333]], "relaxed_in": "r²SCAN", "starting_structure": "a calculated one from the Open Quantum Materials Database"}, "ground_state": {"method": "r²SCAN", "program": "dft", "energy_above_hull_meV_per_atom": 0, "magnetic_order": "none"}, "notes_on_the_results": {"notes": ["The bands are r²SCAN's, corrected by a fit to HSE06's own levels at 60 k-points. Near the edges the fit misses a point that is left out of it by about 14 meV, on average.", "The bands have a gap of 1.62 eV, against a gap of 0.90 eV in r²SCAN with spin–orbit coupling.", "Within 0.3 eV of their bottom, the conduction bands have minima at a point near k = (0.3, 0.3, −0.4) (4 valleys) and at a point near k = (0.4, 0, −0.1) (2 valleys, 0.01 eV higher). Here k is in the reciprocal axes of the conventional cell. Near the valence band's top the fit misses one of HSE06's own levels by 45 meV. Valleys with a barrier of under 15 meV between them count as one.", "The undoped values hang on the gap, and the coefficient above all on the assumption that electrons and holes have the same relaxation time. At 900 K they hold only for a perfect crystal, since a real one's defects can outnumber so few carriers. At 900 K the coefficient can be tens of μV/K off, since the sums count no state over 18 kT from the Fermi level. At 300 and 600 K the gap is too wide for the sums to give them."]}, "run_times": {"this_property": ["r²SCAN+SOC single point with band energies, 9 runs (8 atoms, 60 k-points): from 8 s (bands at 12 k-points) to 32 s (bands at 101 k-points) on 16 vCPUs (Intel Xeon), summing to 3.2 min.", "Gaussian-process model of a hybrid's correction to the bands, 4 runs: 2 to 3 s each on 4 vCPUs (AMD EPYC), summing to 11 s.", "HSE06+SOC single point with band energies, 3 runs (8 atoms, 30 k-points, light settings): from 83 s (bands at 15 k-points) to 1.7 min (bands at 18 k-points) on 16 vCPUs (Intel Xeon), summing to 4.5 min.", "BoltzTraP2, band interpolation and Boltzmann transport (8 atoms, 8 bands, 605 irreducible k-points): 10 s on 4 vCPUs (AMD EPYC).", "BoltzTraP2, band interpolation and search for valleys (8 atoms, 8 bands, 605 irreducible k-points): 6 s on 4 vCPUs (AMD EPYC).", "Together these used 2.1 vCPU-hours."]}}